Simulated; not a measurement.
{"formula": "MnFe7", "space_group": "Im-3m", "property": "electric field gradients and quadrupole couplings", "method": {"name": "r²SCAN", "program": "dft", "known_error": "In our tests on 74 crystals, none a known magnet or with a U, 83 quadrupole couplings lay typically 10% from the measured ones, but small ones can be far off, and in four salts with nearly degenerate d orbitals Fe's Mössbauer splittings were mostly 1.6 to 3 times too large."}, "notes": ["The gradients are for atoms at rest. Vzz is the tensor's principal value of largest size. A site's number counts its element's sites in the structure's order.", "The gradients are those of the magnetic state, whose order, uneven filling of the orbitals or slight distortion can give a site a gradient or an asymmetry that the structure's symmetry forbids. Where it makes a site's atoms differ, the largest is given.", "The remaining notes are on the crystal's structure and ground state.", "r²SCAN puts the magnetic metals Cr, Fe and Co too low in energy beside many of their compounds, so one that has been made can seem unstable, most of all where that element is among its competing phases.", "r²SCAN can give a metal moments that are too large, or that the real one lacks, and can choose the wrong order."], "caution": "Some of these results are doubtful; see the notes after them.", "structure": {"cell": {"a": 5.788}, "sites": [["Mn", "2a", 0, 0, 0], ["Fe", "6b", 0, 0.5, 0.5], ["Fe", "8c", 0.25, 0.25, 0.25]], "relaxed_in": "r²SCAN", "starting_structure": "a calculated one from the Open Quantum Materials Database"}, "values": {"sites": {"Mn": {"Vzz_1e21_V_per_m2": 0.0}, "Fe1": {"Vzz_1e21_V_per_m2": -0.02}, "Fe2": {"Vzz_1e21_V_per_m2": 2.11, "asymmetry": 0.0, "Vzz_axis": "along ⟨111⟩ (towards a neighbouring Mn)"}}}, "ground_state": {"method": "r²SCAN", "program": "dft", "energy_above_hull_meV_per_atom": 64, "magnetic_order": "ferromagnetic"}, "notes_on_the_results": {"notes": ["At Fe1, a coarser mesh of k-points changes the gradient by 33%.", "By Löwdin's projections, Fe1's d orbitals hold 6.77 electrons, and dxy + dx²−y² − (dxz + dyz)/2 − dz² is +0.02, with z along the axis of Vzz; Fe2's d orbitals hold 6.74 electrons, and dxy + dx²−y² − (dxz + dyz)/2 − dz² is +0.07, with z along the axis of Vzz. These counts move charge from anions to cations, so they compare only between sites with like neighbours, and to about 0.03 electron. A positive imbalance makes Vzz more positive, but uneven p orbitals, which aren't counted, often outweigh it.", "At Fe1 the asymmetry comes out as 0.00, with Vzz along ⟨100⟩. Only Vzz is given as a value, and it shows only that the gradient is near zero, since in a metal so small a one may be mostly the k-mesh's noise."]}, "run_times": {"this_property": ["r²SCAN single point with electric field gradients (8 atoms, 16×16×16 k-mesh, spin-polarised): 26 s on 16 vCPUs (AMD EPYC).", "r²SCAN single point with electric field gradients (8 atoms, 13×13×13 k-mesh, spin-polarised): 60 s on 4 vCPUs (AMD EPYC).", "r²SCAN single point (8 atoms, 10×10×10 k-mesh, spin-polarised): 41 s on 4 vCPUs (AMD EPYC).", "Together these used 14 vCPU-minutes."]}}